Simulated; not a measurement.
{"formula": "Ce2PbAt2", "space_group": "P-3m1", "property": "effective masses", "method": {"name": "r²SCAN+rVV10 without spin–orbit coupling or phonons, as the bare bands' conductivity masses, averaged over each edge's carriers at 300 K", "program": "The DFT code and BoltzTraP2 26.3.1"}, "notes": ["A carrier's mass is the harmonic mean over directions.", "The distance to the next band is the least at one k-point, among the states within 0.1 eV of the edge.", "The moments are held in their order, which a real crystal may have lost at 300 K. Another order, even of nearly the same energy, can halve or double a heavy mass.", "Values are capped at 50 mₑ. A heavier mass is only rough, and the interpolation's noise can make it far too light.", "The magnetic cell is 4 times as large as the crystal's primitive cell. That folds the bands, so the next band can be the same one, brought from another wavevector.", "The remaining notes are on the crystal's structure and ground state.", "Nearly all the compounds of At from which the hull is built are copies of like elements' compounds, so a missing competing phase is likelier than usual.", "r²SCAN leaves the 4f electron of trivalent Ce at the Fermi level, which can make an insulator a metal. A partly filled 4f shell has several states in r²SCAN, and a calculation can end in one that is up to 0.1 eV per atom above the lowest. Spin–orbit coupling, left out unless a result names it, is strong in At. In our r²SCAN tests it raised four astatides' formation energies by 0.2 eV per At atom, lowered KAtF₄'s by as much, and narrowed the astatides' gaps by up to 0.9 eV.", "The ground state's band edges weren't searched for again with spin–orbit coupling, so its gap with that may be too wide. The ground state's two gaps alone don't show whether spin–orbit coupling has inverted the bands.", "Beside the open 4f shell of trivalent Ce, Eu or Yb, the gap in r²SCAN+rVV10 usually opens at the 4f levels, and was 4 to 8 times too narrow in our tests on five oxides.", "With spin–orbit coupling a gap in r²SCAN+rVV10 is usually too narrow, unless the bands are inverted, so it needn't be nearer the real one than the gap without.", "r²SCAN+rVV10 can choose the wrong magnetic order, or give one to a crystal that really has none."], "caution": "Some of these results are doubtful; see the notes after them.", "values": {"electron_mass_mₑ": 0.48, "electron_masses_by_direction_mₑ": {"in the ab plane": 0.38, "along c": 0.98}, "electron_density_of_states_mass_mₑ": 1.2, "effective_density_of_conduction_states_at_300_K_per_cm3": 3.3e+19, "distance_to_the_next_conduction_band_of_its_spin_eV": 0.0, "hole_mass_mₑ": 32, "hole_masses_by_direction_mₑ": {"in the ab plane": 22, "along c": "over 50"}, "hole_density_of_states_mass_mₑ": 19, "effective_density_of_valence_states_at_300_K_per_cm3": 2e+21, "distance_to_the_next_valence_band_of_its_spin_eV": 0.0}, "structure": {"cell": {"a": 4.618, "c": 11.118}, "sites": [["Ce", "2d", "1/3", "2/3", 0.1605], ["Pb", "1a", 0, 0, 0], ["At", "2d", "1/3", "2/3", 0.6537]], "relaxed_in": "r²SCAN+rVV10", "starting_structure": "a guess, made by putting other elements into another crystal's structure, with its cell estimated from like compounds, by learned potentials and a fit to DFT's volumes"}, "ground_state": {"method": "r²SCAN+rVV10", "program": "dft", "energy_above_hull_meV_per_atom": 0, "magnetic_order": "antiferromagnetic", "kind_of_order_is_decided_in_this_method": false}, "notes_on_the_results": {"notes": ["Spin–orbit coupling, which is left out, takes much of r²SCAN+rVV10's gap, so the real masses may be far from these, and even several times lighter.", "Two bands of one spin meet at the conduction bottom, to within 5 meV.", "Holes: 22.4 mₑ in the ab plane and 220 along c, with a harmonic mean of 32.0. Their density-of-states mass, with all bands and valleys, is 18.7 mₑ. Two bands of one spin meet at the edge, to within 5 meV.", "The conduction band may be cerium's 4f, which r²SCAN misplaces.", "The remaining notes are on the crystal's structure and ground state.", "One compound that might be among its lowest competing phases, Ce₃PbAt₃ (structure by analogy, space group I4_132, with 28 atoms in its primitive cell), went uncalculated, so the energy above the hull may be too low.", "The magnetic order is undecided, since the states that were compared may fill their orbitals differently."], "on_the_method": {"known_error": "We have no test on magnets or on bands as narrow as its holes', whose masses depend strongly on the functional, and whose real carriers often hop as small polarons."}}, "run_times": {"this_property": ["r²SCAN+rVV10 single point with band energies, 6 runs (20 atoms, 144 k-points, spin-polarised): from 8.1 min (bands at 258 k-points) to 22 min (bands at 320 k-points) on 16 vCPUs, summing to 1.7 h.", "BoltzTraP2, band interpolation and Boltzmann transport (20 atoms, 34 bands, 695 irreducible k-points): 21 s on 4 vCPUs (AMD EPYC).", "Together these used 27 vCPU-hours."]}}